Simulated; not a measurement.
{"material": "amorphous Hf₆₉Sc₁₆Ti₁₅ oxide", "nominal_atomic_percent": {"Hf": 23.63, "O": 65.75, "Sc": 5.48, "Ti": 5.14}, "how_its_cells_were_made": "The learned potential PET-MAD-S 1.6 cooled 6 melts of about 102 atoms (starting temperature 4100 to 4500 K) at 94 to 300 K/ps, with its pressure corrected to DFT's, to 45% of their starting temperature, and then to 300 K in a few ps. VASP, in r²SCAN+rVV10 without spin, then relaxed each glass's atoms and volume at 0 K. Springs kept the hot anions from pairing. So fast a quench leaves more disorder than a real glass has, and the composition may really crystallise or unmix.", "cell": "Number 4 of 6. One cell's values scatter about the glass's.", "atoms_in_the_cell": {"Hf": 24, "O": 67, "Sc": 6, "Ti": 5}, "structure": {"method": "A learned potential's quench, last relaxed in r²SCAN+rVV10 by our DFT code.", "cubic_cell_side_angstrom": 10.807, "positions_angstrom": {"Hf": [[10.4, 9.25, 9.13], [5.12, 2.25, 7.4], [7.77, 1.01, 8.4], [7.28, 9.34, 3.5], [3.79, 7.69, 4.35], [8.2, 3.25, 2.79], [3.08, 4.9, 6.84], [0.86, 5.23, 3.37], [8.59, 8.81, 6.41], [2.76, 10.54, 9.86], [5.73, 4.98, 4.38], [7.95, 4.33, 6.76], [5.62, 7.05, 7.13], [7.62, 9.48, 0.45], [1.87, 7.83, 1.43], [10.69, 6.31, 6.68], [4.55, 7.21, 10.22], [10.71, 10.37, 1.69], [2.68, 2.92, 9.45], [10.53, 2.18, 10.59], [0.72, 5.87, 10.29], [2.53, 8.12, 7.6], [4.18, 10.02, 2.22], [5.49, 1.7, 0.11]], "O": [[7.93, 5.75, 0.13], [4.2, 0.19, 0.44], [9.21, 3.22, 0.96], [7.06, 0.26, 10.23], [2.55, 6.47, 2.98], [3.9, 6.56, 8.13], [0.2, 8.49, 2.43], [7.15, 2.52, 6.94], [6.71, 8.71, 7.08], [4.6, 1.08, 5.7], [9.99, 9.85, 5.23], [6.2, 10.17, 1.9], [6.25, 2.56, 9.33], [8.52, 6.66, 7.08], [1.91, 7.88, 5.67], [3.85, 8.31, 1.11], [1.51, 9.74, 8.38], [10.02, 6.02, 9.02], [4.39, 3.5, 5.74], [6.43, 2.66, 3.98], [2.65, 9.03, 3.29], [10.01, 10.71, 10.55], [0.41, 1.52, 1.54], [0.75, 7.96, 10.32], [6.75, 2.67, 1.23], [4.1, 6.06, 5.53], [9.0, 2.36, 9.3], [3.84, 3.06, 0.31], [4.07, 3.88, 8.29], [6.23, 8.03, 0.32], [9.82, 4.55, 3.21], [3.74, 8.85, 9.2], [7.87, 7.68, 2.23], [2.72, 6.19, 0.0], [1.81, 3.21, 7.5], [10.46, 8.22, 7.33], [3.71, 1.14, 3.03], [1.56, 6.21, 7.86], [8.69, 8.3, 9.88], [0.94, 3.83, 10.18], [9.98, 4.4, 6.72], [8.72, 10.09, 2.1], [9.07, 1.69, 3.75], [7.9, 7.82, 4.73], [7.85, 4.72, 4.76], [4.21, 8.55, 6.38], [5.18, 9.29, 4.02], [1.45, 1.33, 9.8], [0.49, 6.07, 1.44], [8.94, 10.26, 7.94], [7.44, 10.34, 5.2], [5.99, 0.4, 7.73], [6.26, 6.85, 8.97], [6.19, 5.29, 6.46], [7.75, 4.72, 8.69], [10.49, 6.79, 4.63], [1.86, 3.79, 2.47], [7.14, 5.06, 2.58], [5.15, 5.68, 0.69], [0.9, 2.29, 4.69], [1.39, 4.85, 5.48], [4.39, 3.96, 3.24], [10.1, 1.72, 6.51], [5.38, 6.72, 3.44], [3.83, 1.3, 8.88], [0.7, 0.06, 3.58], [1.8, 9.96, 0.83]], "Sc": [[3.57, 4.7, 1.59], [1.76, 1.84, 2.94], [8.69, 6.3, 3.65], [7.74, 3.68, 10.4], [0.71, 8.83, 4.34], [5.59, 10.13, 6.08]], "Ti": [[10.21, 0.89, 4.84], [6.73, 6.44, 1.36], [0.48, 3.13, 6.28], [8.22, 6.48, 9.16], [4.73, 2.27, 4.24]]}}, "density": {"method": "The volume that VASP's r²SCAN+rVV10 gave after the learned potential's quench.", "known_error": "It was 4% from the measured density (root mean square) in 45 oxide glasses and dense films.", "g_per_cm3": 7.72}, "thermal_conductivity": {"method": "Calculated by the harmonic theory of Allen and Feldman, in r²SCAN+rVV10 without spin, by our plane-wave PAW DFT code. That relaxed the cell's atoms again at its volume, to 0.003 eV/Å, and found its force constants by perturbation theory, at 500 eV and Γ. They were interpolated to 4×4×4 wavevectors, with the long-ranged forces of the Born charges. A mode's diffusivity sums its couplings to the others by the heat flux, and we gave that sum's delta function a Gaussian's standard deviation of 1.1 meV, which is four spacings of the lower half of the modes. The modes have Bose–Einstein statistics, and the structure is frozen at every temperature. Anharmonicity, the long free paths of sound waves, any electrons' heat and a film's interfaces are left out.", "known_error": "It usually reads low, and it failed its check on films. For about 55 bulk oxide glasses at room temperature, it gave a median 0.8 of the measured value, and 0.65 to 1.1 for eight in ten. About a quarter of those were measured as diffusivities, which we multiplied by our own heat capacities. For 19 oxide and nitride films the median was 0.8 too, but that range was 0.5 to 1.6, and it predicted the changes between one laboratory's films no better than assuming none. In–Zn and In–Ga–Zn oxides read 0.45 to 0.75, and no oxide of Hf or Zr could be checked. Other temperatures are nearly unchecked, and the cold values can be much lower still, as Si₃N₄'s was at 100 K.", "at_300_k_w_per_m_k": 0.856, "along_x_y_and_z_at_300_k_w_per_m_k": [0.906, 0.835, 0.827], "by_temperature_w_per_m_k": {"100 K": 0.396, "150 K": 0.566, "200 K": 0.695, "250 K": 0.789, "300 K": 0.856, "400 K": 0.94, "500 K": 0.986, "600 K": 1.01}}, "dielectric_response": {"method": "Perturbation theory in r²SCAN+rVV10 by our DFT code, on a shifted 2×2×2 mesh, with the ions' part from the harmonic modes at Γ. One soft mode can dominate that part in a cell.", "known_error": "These weren't themselves checked against measurements. In 356 oxide cells both constants were a median 2% above those of a method in VASP, whose static constant erred by about 25% against measured oxides. That one was 1.6 to 1.8 times too high for five of nine films with much La or Zr, and only 0.4 to 0.6 of the four highest measured constants, those of Nb₂O₅, SrTa₂O₆, LaLuO₃ and a bismuth borate.", "electronic_dielectric_constant": 4.41, "static_dielectric_constant": 23.6, "mean_born_charges_e": {"Hf": 5.04, "O": -2.51, "Sc": 3.86, "Ti": 4.79}}, "notes_on_the_results": {"remarks": ["2 of the 6 melts showed Bragg peaks at first, and ended amorphous only when cooled again, faster."]}, "run_times": ["r²SCAN+rVV10 relaxation, perturbation theory with a field and Allen–Feldman sums in our DFT code (102 atoms): 988 s on 16 vCPUs (AMD EPYC)."]}